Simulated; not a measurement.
{"formula": "Zr3Sn2Se8", "space_group": "C2/m", "property": "doping limits", "method": {"name": "r²SCAN+rVV10 supercells of the charged native defects, at one k-point, corrected for their size, and set against HSE06's band edges", "program": "VASP 6.6.1, with our DFT code for the band edges and the permittivity, and pydefect 0.10.1 for the correction", "known_error": "Where two crystals' limits differed by 0.75 eV or more, the one with the lower value had reached the higher measured carrier density in 26 of 26 p-type pairs, mostly against three oxides, and 36 of 47 n-type ones, and in wide gaps the limits can be too hopeful by 0.7 eV or more."}, "notes": ["The limits are from vacancies of Zr, Sn and Se; interstitial Zr, Sn and Se; the antisites Se on Zr, Se on Sn, Zr on Se, Zr on Sn, Sn on Se and Sn on Zr. Net charges are in brackets, with any spin. With its electrons paired, each is taken at its usual charges, or, if it has none, at growing charges of both signs, up to one that is too great for it, and beyond 4 only as far as its ions' full charges lead. Unpaired electrons are tried where one of those states has a level for them. A listed state needn't be the defect's stable one anywhere in the gap, and at a high charge may include carriers that the host traps beside it. The supercell has 52 atoms, and its images lie 10.2 Å apart. There, at one mean-value k-point, away from Γ, VASP relaxed 88 defect structures with PBEsol, and then, with r²SCAN+rVV10, each defect's best at each charge that it held. A relaxation stops, often at its first step in the second functional, once it is predicted to gain under 4 meV more in the first or 8 meV in the second, and that gain is counted. One that runs out of steps may have up to 50 meV left. The size correction (after Kumagai and Oba) uses a static permittivity of 35 to 97 by axis.", "A limit is the Fermi level at which the first of these native defects costs nothing, and says nothing of whether a dopant dissolves or is shallow."], "caution": "The crystal's structure or ground state is in some doubt; see the notes after the results.", "values": {"host_band_gap_eV": 0.9, "p_type_limit_above_valence_band_eV": 0.32, "n_type_limit_below_conduction_band_eV": 0.02, "growth_for_these_limits": "the best for each doping"}, "structure": {"cell": {"a": 14.494, "b": 7.68, "c": 6.749, "beta": 107.25}, "sites": [["Zr", "2a", 0, 0, 0], ["Zr", "4h", 0, 0.2623, 0.5], ["Sn", "4i", 0.2513, 0, 0.8341], ["Se", "4i", 0.1093, 0, 0.3982], ["Se", "4i", 0.3835, 0, 0.5614], ["Se", "8j", 0.1119, 0.2426, 0.9013]], "relaxed_in": "r²SCAN+rVV10", "starting_structure": "a calculated one from the Alexandria database"}, "ground_state": {"method": "r²SCAN+rVV10", "program": "our DFT code", "energy_above_hull_meV_per_atom": 82, "magnetic_order": "none"}, "notes_on_the_results": {"notes": ["Aligned by the mean electrostatic potential, HSE06's valence-band top lies 0.14 eV below r²SCAN+rVV10's, and its conduction-band bottom 0.17 eV above r²SCAN+rVV10's, whose gap is 0.59 eV with the supercell's settings. These values leave out spin–orbit coupling, which hardly changes the ground state's gap. The chemical potentials are bounded by the crystal's competing phases, calculated in our DFT code with r²SCAN+rVV10 at 0 K. Any lower form of its own formula is ignored. These energies put the crystal 82 meV per atom above its competing phases of other formulas, so it is taken as level with them, which narrows the chemical potentials' range or fixes them. No growth is in equilibrium with so unstable a crystal. Its own atoms' chemical potentials are on average 0.08 eV higher than those that are used, and one element's may be many times that, which could shift a limit either way.", "p-type limit: 0.32 eV, counted from the valence-band top into the gap. With the Fermi level there, interstitial Sn (2+) costs nothing. This is with chemical potentials, counted from the elements at 0 K, of −3.98 eV for Zr, −0.61 eV for Sn and −0.36 eV for Se, in equilibrium with solid ZrSe₂ from the Materials Project, solid ZrSnSe₃ (structure by analogy) and solid SnSe₂ from the Materials Project. The limit depends on how stable solid ZrSnSe₃ really is, for which only a predicted structure was used.", "In that growth, with the Fermi level at the valence-band top, the formation energies, in the order in which the donors would pin it, are −0.64 eV for interstitial Sn (2+), −0.72 eV for interstitial Sn (3+, spin 1/2), −0.85 eV for interstitial Sn (4+), −0.83 eV for interstitial Zr (4+), 0.23 eV for Zr on Sn (2+), 0.97 eV for Zr on Se (6+), 1.47 eV for Zr on Se (5+, spin 1/2), 0.86 eV for the Se vacancy (2+), 2.20 eV for Zr on Se (4+), 2.99 eV for Zr on Se (3+, spin 1/2), 1.55 eV for Se on Sn (+, spin 1/2) and 3.89 eV for Zr on Se (2+, spin 1). Interstitial Sn (2+) has 6 Se at 2.84 to 2.88 Å.", "n-type limit: 0.02 eV, counted from the conduction-band bottom into the gap. With the Fermi level there, the Sn vacancy (2−) costs nothing. By HSE06's edges that is too near the edge to tell whether n-type doping is hindered. This is with chemical potentials, counted from the elements at 0 K, of −2.77 eV for Zr, 0.00 eV for Sn and −0.97 eV for Se, in equilibrium with elemental Sn, solid ZrSe₂ from the Materials Project and solid ZrSnSe₃ (structure by analogy).", "In that growth, with the Fermi level at the conduction-band bottom, the formation energies, in the order in which the acceptors would pin it, are −0.03 eV for the Sn vacancy (2−), 0.08 eV for the Zr vacancy (4−), 0.24 eV for Sn on Zr (2−), 2.11 eV for Se on Zr (4−), 0.61 eV for Sn on Zr (−, spin 1/2), 2.56 eV for Se on Zr (3−, spin 1/2), 1.79 eV for Sn on Se (2−), 1.84 eV for interstitial Se (2−), 5.59 eV for Zr on Se (4−), 3.39 eV for Se on Zr (2−), 2.19 eV for Sn on Se (−, spin 1/2), 2.48 eV for interstitial Se (−, spin 1/2), 5.84 eV for Zr on Se (2−), 3.40 eV for Se on Zr (−, spin 1/2) and 5.47 eV for Zr on Se (−, spin 1/2). Where a defect costs more at a greater charge, by these energies it never takes that charge with the Fermi level in the gap. Around the Sn vacancy (2−), its 6 nearest Se (at first 2.88 to 3.05 Å away) move by under 0.05 Å on average.", "Se on Zr (2+), Se on Zr (+), Se on Sn (2+) and Zr on Se (7+) are left out, since each doesn't hold that charge here, and takes electrons from the valence band or from distant atoms. The Se vacancy (2−), the Se vacancy (−), Se on Zr (6−), Se on Zr (5−) and Zr on Se (3−) are left out, since each doesn't hold that charge here, and gives electrons to the conduction band or to distant atoms. Whether a defect holds a charge was tested only in PBEsol or r²SCAN, so a state that is left out might be held with the Fermi level between r²SCAN's band edge and HSE06's. The n-type limit lies beyond r²SCAN's own band edge, so such a state could pin the Fermi level sooner. A hole or an electron in a wide orbital that is made of a band's own states is taken to move with that band's edge from r²SCAN to HSE06. The formation energies above include that change, which is 0.14 eV for Se on Sn (+, spin 1/2), 0.17 eV for Zr on Se (2+, spin 1), 0.17 eV for interstitial Se (−, spin 1/2), 0.35 eV for Se on Zr (2−), 0.35 eV for Zr on Se (2−) and 1.04 eV for Zr on Se (4−).", "The remaining notes are on the crystal's structure and ground state.", "At its size, the gap in r²SCAN+rVV10 is typically 20 to 40% too narrow, by our tests, and can be under half the real one."]}, "run_times": {"this_property": ["Our DFT code, r²SCAN single point, 2 runs (13 atoms): 13 s (30 k-points) and 20 s (120 k-points) on 4 vCPUs (Intel Xeon).", "Our DFT code, r²SCAN single point with band energies, 2 runs (13 atoms, 72 k-points): 12 s (bands at 37 k-points) and 16 s (bands at 117 k-points) on 16 vCPUs (AMD EPYC).", "Our DFT code, r²SCAN single point with band energies, 2 runs (13 atoms): 17 s (60 k-points, bands at 4 k-points) and 19 s (72 k-points, bands at 17 k-points) on 4 vCPUs.", "Our DFT code, HSE06 single point with band energies (13 atoms, 48 k-points, bands at 3 k-points): 7.1 min on 16 vCPUs (Intel Xeon).", "Our DFT code, r²SCAN DFPT Γ-point phonons, permittivity and Born charges with their ground state (13 atoms, 72 k-points, 252-point k-mesh for the density and further k-points of its own for the field's response): 5.4 min on 16 vCPUs (Intel Xeon).", "pydefect, finite-size charge corrections, 116 runs: 1 to 3 s each on 4 vCPUs, summing to 4.2 min.", "Its runs, timed or not, include those on the perfect crystal, and any on an element, but not those behind its hull of competing phases."]}}